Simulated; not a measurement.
{"material": "amorphous Al₀.₅Hf₀.₅O₁.₂₇N₀.₃₂ on GaN", "family": "amorphous insulators on GaN and silicon carbide", "design": {"channel": "GaN", "host": "Al", "guest": "Hf", "share": 0.5, "nitrogen": 0.2}, "what": "one periodic stack of amorphous Al₀.₅Hf₀.₅O₁.₂₇N₀.₃₂ and GaN(0001), with two interfaces", "formula": "Al23Ga120Hf23H18N137O64", "method": "Quenched from the melt with the learned potential PET-MAD, and partly relaxed in r²SCAN with the channel's inner planes held. The barriers use this stack's line-up, HSE06 edges for the channel, and dielectric-dependent PBE0 edges for the vibrating glass. The channel is two mirrored halves, whose backs are capped with hydrogen and face each other across a gap.", "check_against_measurements": {"summary": "Barriers for holes were compared with 18 photoemission values from three groups, mostly of simple oxides on GaN. A change of insulator within one group's values was 0.63 eV off, against 1.03 eV for predicting no change, but among the metal oxides alone it was hardly better than predicting no change. Barriers for electrons failed the same check (1.6 eV off, no better than no change), and oxynitrides, the interface's own dipole and the other properties are unchecked.", "properties": {"barrier for holes": {"bar": "missed, with an error in a change of 0.63 eV, where 0.5 was allowed and predicting no change gives 1.03", "least_change_taken_as_resolved": "0.65 eV"}}, "failed": {"barrier for electrons": "an error in a change of 1.63 eV, against a bar of 0.50 and 1.60 for predicting no change"}}, "known_limit": "Against 12 measured cases on GaN and SiC, ten of this method's conduction edges were within about 0.8 eV, as often high as low. MgO's was about 3 eV too low, and that of an oxide of Al and Ti 1.5 eV too high. So a change in the barrier for electrons between insulators was no better than predicting none.", "caveats": ["By our own rule, a cell is partly crystallised if its cations' strongest Bragg peak is over half a perfect crystal's. Glassy ones have 0.15 to 0.4 of it, and some lie between.", "The hybrid's gaps of these glasses can miss those of real films by about 2 eV either way. Silica's is 9.9 eV against a measured 8.9 (Afanas'ev and Stesmans, 2000), and MgO's barriers on GaN are 2.3 eV for holes and 0.1 for electrons, against a measured 1.2 and 2.8 (Supardan and colleagues, 2019)."], "against_photoemission": "This very pair wasn't compared. In the check's Al₂O₃ on GaN, the insulator's conduction edge over the channel's valence edge is 0.13 eV above the median of 3 series of measurements (whose values span 0.8 eV), and the barrier for holes is within 0.1 eV of the median of 2 series of measurements (whose values span 0.8 eV). In the check's Al₀.₆₄Ti₀.₃₆O₁.₆₈ on GaN, the insulator's conduction edge over the channel's valence edge is 1.55 eV above one group's measured value, and the barrier for holes is 0.66 eV above one group's measured value. In the check's HfO₂ on GaN, the barrier for holes is 0.31 eV above the median of 2 series of measurements (whose values span 1.3 eV). Nitrogen moves the valence edge, and this design may miss by another amount.", "quench_ps": 13.8, "partly_crystallised": false, "strongest_bragg_peak_of_the_cations": 0.199, "barriers_ev": {"electrons": 2.394, "holes": -0.033}, "r2scan_gap_at_one_k_point_ev": 0.792, "largest_force_left_ev_angstrom": 0.126, "structure_from_learned_potential": {"lattice_angstrom": [[9.567, 5.524, 0.0], [-9.567, 5.524, 0.0], [0.0, 0.0, 45.801]], "sites_fractional": [["Ga", 0.0027, 0.5026, 0.6106], ["Ga", 0.1655, 0.8332, 0.6146], ["Ga", 0.0011, 0.9989, 0.612], ["Ga", 0.1636, 0.3273, 0.6118], ["Ga", 0.3369, 0.6718, 0.6111], ["Ga", 0.3345, 0.1707, 0.6144], ["Ga", 0.4973, 0.498, 0.6135], ["Ga", 0.6655, 0.8309, 0.6106], ["Ga", 0.5013, 0.0037, 0.6134], ["Ga", 0.6655, 0.3393, 0.61], ["Ga", 0.8353, 0.6664, 0.6126], ["Ga", 0.8312, 0.1679, 0.6049], ["N", 0.1691, 0.6701, 0.5982], ["N", 0.3343, 0.0024, 0.6006], ["N", 0.1672, 0.1636, 0.5982], ["N", 0.3303, 0.4987, 0.5997], ["N", 0.5032, 0.8397, 0.5979], ["N", 0.4953, 0.3347, 0.5976], ["N", 0.6645, 0.6632, 0.5986], ["N", 0.8335, 0.0007, 0.5987], ["N", 0.6649, 0.1679, 0.5978], ["N", 0.8368, 0.5026, 0.5971], ["N", 0.0001, 0.8339, 0.5982], ["N", 0.0006, 0.3328, 0.5979], ["Ga", 0.1673, 0.6683, 0.5557], ["Ga", 0.3328, 0.0003, 0.5569], ["Ga", 0.1674, 0.1658, 0.5558], ["Ga", 0.3337, 0.4999, 0.5561], ["Ga", 0.5003, 0.8347, 0.5554], ["Ga", 0.4982, 0.3334, 0.5555], ["Ga", 0.6663, 0.6649, 0.5558], ["Ga", 0.8338, 0.9985, 0.5549], ["Ga", 0.6644, 0.1664, 0.5546], ["Ga", 0.834, 0.5011, 0.5551], ["Ga", 0.0003, 0.8329, 0.5559], ["Ga", 0.0019, 0.335, 0.5546], ["N", 0.0, 0.5, 0.5419], ["N", 0.1667, 0.8333, 0.5419], ["N", 0.0, 0.0, 0.5419], ["N", 0.1667, 0.3333, 0.5419], ["N", 0.3333, 0.6667, 0.5419], ["N", 0.3333, 0.1667, 0.5419], ["N", 0.5, 0.5, 0.5419], ["N", 0.6667, 0.8333, 0.5419], ["N", 0.5, 0.0, 0.5419], ["N", 0.6667, 0.3333, 0.5419], ["N", 0.8333, 0.6667, 0.5419], ["N", 0.8333, 0.1667, 0.5419], ["Ga", 0.0, 0.5, 0.4992], ["Ga", 0.1667, 0.8333, 0.4992], ["Ga", 0.0, 0.0, 0.4992], ["Ga", 0.1667, 0.3333, 0.4992], ["Ga", 0.3333, 0.6667, 0.4992], ["Ga", 0.3333, 0.1667, 0.4992], ["Ga", 0.5, 0.5, 0.4992], ["Ga", 0.6667, 0.8333, 0.4992], ["Ga", 0.5, 0.0, 0.4992], ["Ga", 0.6667, 0.3333, 0.4992], ["Ga", 0.8333, 0.6667, 0.4992], ["Ga", 0.8333, 0.1667, 0.4992], ["N", 0.1667, 0.6667, 0.4852], ["N", 0.3333, 1.0, 0.4852], ["N", 0.1667, 0.1667, 0.4852], ["N", 0.3333, 0.5, 0.4852], ["N", 0.5, 0.8333, 0.4852], ["N", 0.5, 0.3333, 0.4852], ["N", 0.6667, 0.6667, 0.4852], ["N", 0.8333, 1.0, 0.4852], ["N", 0.6667, 0.1667, 0.4852], ["N", 0.8333, 0.5, 0.4852], ["N", 0.0, 0.8333, 0.4852], ["N", 1.0, 0.3333, 0.4852], ["Ga", 0.1667, 0.6667, 0.4425], ["Ga", 0.3333, 1.0, 0.4425], ["Ga", 0.1667, 0.1667, 0.4425], ["Ga", 0.3333, 0.5, 0.4425], ["Ga", 0.5, 0.8333, 0.4425], ["Ga", 0.5, 0.3333, 0.4425], ["Ga", 0.6667, 0.6667, 0.4425], ["Ga", 0.8333, 1.0, 0.4425], ["Ga", 0.6667, 0.1667, 0.4425], ["Ga", 0.8333, 0.5, 0.4425], ["Ga", 0.0, 0.8333, 0.4425], ["Ga", 1.0, 0.3333, 0.4425], ["N", 0.0, 0.5, 0.4285], ["N", 0.1667, 0.8333, 0.4285], ["N", 0.0, 0.0, 0.4285], ["N", 0.1667, 0.3333, 0.4285], ["N", 0.3333, 0.6667, 0.4285], ["N", 0.3333, 0.1667, 0.4285], ["N", 0.5, 0.5, 0.4285], ["N", 0.6667, 0.8333, 0.4285], ["N", 0.5, 0.0, 0.4285], ["N", 0.6667, 0.3333, 0.4285], ["N", 0.8333, 0.6667, 0.4285], ["N", 0.8333, 0.1667, 0.4285], ["Ga", 0.0, 0.5, 0.3858], ["Ga", 0.1667, 0.8333, 0.3858], ["Ga", 0.0, 0.0, 0.3858], ["Ga", 0.1667, 0.3333, 0.3858], ["Ga", 0.3333, 0.6667, 0.3858], ["Ga", 0.3333, 0.1667, 0.3858], ["Ga", 0.5, 0.5, 0.3858], ["Ga", 0.6667, 0.8333, 0.3858], ["Ga", 0.5, 0.0, 0.3858], ["Ga", 0.6667, 0.3333, 0.3858], ["Ga", 0.8333, 0.6667, 0.3858], ["Ga", 0.8333, 0.1667, 0.3858], ["N", 0.1667, 0.6667, 0.3718], ["N", 0.3333, 1.0, 0.3718], ["N", 0.1667, 0.1667, 0.3718], ["N", 0.3333, 0.5, 0.3718], ["N", 0.5, 0.8333, 0.3718], ["N", 0.5, 0.3333, 0.3718], ["N", 0.6667, 0.6667, 0.3718], ["N", 0.8333, 1.0, 0.3718], ["N", 0.6667, 0.1667, 0.3718], ["N", 0.8333, 0.5, 0.3718], ["N", 0.0, 0.8333, 0.3718], ["N", 1.0, 0.3333, 0.3718], ["H", 0.3333, 1.0, 0.3495], ["H", 0.1667, 0.1667, 0.3495], ["H", 0.3333, 0.5, 0.3495], ["H", 0.5, 0.8333, 0.3495], ["H", 0.6667, 0.6667, 0.3495], ["H", 0.6667, 0.1667, 0.3495], ["H", 0.8333, 0.5, 0.3495], ["H", 0.0, 0.8333, 0.3495], ["H", 1.0, 0.3333, 0.3495], ["Ga", 0.0022, 0.5048, 0.0012], ["Ga", 0.1661, 0.836, 0.0014], ["Ga", 0.9999, 0.0071, 0.9994], ["Ga", 0.1718, 0.3393, 0.9981], ["Ga", 0.3333, 0.6669, 0.0018], ["Ga", 0.3337, 0.1712, 0.0007], ["Ga", 0.5005, 0.5078, 0.0005], ["Ga", 0.6646, 0.8383, 0.0016], ["Ga", 0.5007, 0.0046, 0.0009], ["Ga", 0.6691, 0.3388, 0.0004], ["Ga", 0.8311, 0.6694, 0.9988], ["Ga", 0.8378, 0.1737, 0.0008], ["N", 0.1685, 0.6702, 0.0147], ["N", 0.3338, 0.0045, 0.0143], ["N", 0.1668, 0.1711, 0.0138], ["N", 0.3328, 0.5021, 0.015], ["N", 0.4979, 0.836, 0.0145], ["N", 0.5004, 0.3389, 0.0132], ["N", 0.6685, 0.6729, 0.0142], ["N", 0.8327, 0.0032, 0.0142], ["N", 0.6681, 0.1703, 0.0137], ["N", 0.8367, 0.507, 0.0141], ["N", 0.9979, 0.8378, 0.0127], ["N", 0.0052, 0.3394, 0.0139], ["Ga", 0.1669, 0.6669, 0.0572], ["Ga", 0.3335, 0.0007, 0.057], ["Ga", 0.1666, 0.1675, 0.0565], ["Ga", 0.3328, 0.4995, 0.0571], ["Ga", 0.4998, 0.8336, 0.0573], ["Ga", 0.5, 0.3341, 0.0565], ["Ga", 0.6672, 0.6673, 0.0568], ["Ga", 0.8337, 0.0005, 0.0569], ["Ga", 0.6672, 0.1672, 0.0567], ["Ga", 0.834, 0.5013, 0.0567], ["Ga", 0.9991, 0.8338, 0.0562], ["Ga", 0.0014, 0.3343, 0.0566], ["N", 0.0, 0.5, 0.0707], ["N", 0.1667, 0.8333, 0.0707], ["N", 0.0, 0.0, 0.0707], ["N", 0.1667, 0.3333, 0.0707], ["N", 0.3333, 0.6667, 0.0707], ["N", 0.3333, 0.1667, 0.0707], ["N", 0.5, 0.5, 0.0707], ["N", 0.6667, 0.8333, 0.0707], ["N", 0.5, 0.0, 0.0707], ["N", 0.6667, 0.3333, 0.0707], ["N", 0.8333, 0.6667, 0.0707], ["N", 0.8333, 0.1667, 0.0707], ["Ga", 0.0, 0.5, 0.1134], ["Ga", 0.1667, 0.8333, 0.1134], ["Ga", 0.0, 0.0, 0.1134], ["Ga", 0.1667, 0.3333, 0.1134], ["Ga", 0.3333, 0.6667, 0.1134], ["Ga", 0.3333, 0.1667, 0.1134], ["Ga", 0.5, 0.5, 0.1134], ["Ga", 0.6667, 0.8333, 0.1134], ["Ga", 0.5, 0.0, 0.1134], ["Ga", 0.6667, 0.3333, 0.1134], ["Ga", 0.8333, 0.6667, 0.1134], ["Ga", 0.8333, 0.1667, 0.1134], ["N", 0.1667, 0.6667, 0.1274], ["N", 0.3333, 1.0, 0.1274], ["N", 0.1667, 0.1667, 0.1274], ["N", 0.3333, 0.5, 0.1274], ["N", 0.5, 0.8333, 0.1274], ["N", 0.5, 0.3333, 0.1274], ["N", 0.6667, 0.6667, 0.1274], ["N", 0.8333, 1.0, 0.1274], ["N", 0.6667, 0.1667, 0.1274], ["N", 0.8333, 0.5, 0.1274], ["N", 0.0, 0.8333, 0.1274], ["N", 1.0, 0.3333, 0.1274], ["Ga", 0.1667, 0.6667, 0.1701], ["Ga", 0.3333, 1.0, 0.1701], ["Ga", 0.1667, 0.1667, 0.1701], ["Ga", 0.3333, 0.5, 0.1701], ["Ga", 0.5, 0.8333, 0.1701], ["Ga", 0.5, 0.3333, 0.1701], ["Ga", 0.6667, 0.6667, 0.1701], ["Ga", 0.8333, 1.0, 0.1701], ["Ga", 0.6667, 0.1667, 0.1701], ["Ga", 0.8333, 0.5, 0.1701], ["Ga", 0.0, 0.8333, 0.1701], ["Ga", 1.0, 0.3333, 0.1701], ["N", 0.0, 0.5, 0.1841], ["N", 0.1667, 0.8333, 0.1841], ["N", 0.0, 0.0, 0.1841], ["N", 0.1667, 0.3333, 0.1841], ["N", 0.3333, 0.6667, 0.1841], ["N", 0.3333, 0.1667, 0.1841], ["N", 0.5, 0.5, 0.1841], ["N", 0.6667, 0.8333, 0.1841], ["N", 0.5, 0.0, 0.1841], ["N", 0.6667, 0.3333, 0.1841], ["N", 0.8333, 0.6667, 0.1841], ["N", 0.8333, 0.1667, 0.1841], ["Ga", 0.0, 0.5, 0.2268], ["Ga", 0.1667, 0.8333, 0.2268], ["Ga", 0.0, 0.0, 0.2268], ["Ga", 0.1667, 0.3333, 0.2268], ["Ga", 0.3333, 0.6667, 0.2268], ["Ga", 0.3333, 0.1667, 0.2268], ["Ga", 0.5, 0.5, 0.2268], ["Ga", 0.6667, 0.8333, 0.2268], ["Ga", 0.5, 0.0, 0.2268], ["Ga", 0.6667, 0.3333, 0.2268], ["Ga", 0.8333, 0.6667, 0.2268], ["Ga", 0.8333, 0.1667, 0.2268], ["N", 0.1667, 0.6667, 0.2408], ["N", 0.3333, 1.0, 0.2408], ["N", 0.1667, 0.1667, 0.2408], ["N", 0.3333, 0.5, 0.2408], ["N", 0.5, 0.8333, 0.2408], ["N", 0.5, 0.3333, 0.2408], ["N", 0.6667, 0.6667, 0.2408], ["N", 0.8333, 1.0, 0.2408], ["N", 0.6667, 0.1667, 0.2408], ["N", 0.8333, 0.5, 0.2408], ["N", 0.0, 0.8333, 0.2408], ["N", 1.0, 0.3333, 0.2408], ["H", 0.3333, 1.0, 0.2631], ["H", 0.1667, 0.1667, 0.2631], ["H", 0.3333, 0.5, 0.2631], ["H", 0.5, 0.8333, 0.2631], ["H", 0.6667, 0.6667, 0.2631], ["H", 0.6667, 0.1667, 0.2631], ["H", 0.8333, 0.5, 0.2631], ["H", 0.0, 0.8333, 0.2631], ["H", 1.0, 0.3333, 0.2631], ["Hf", 0.6606, 0.6883, 0.9329], ["N", 0.8836, 0.9998, 0.7483], ["O", 0.7267, 0.5527, 0.7046], ["N", 0.1584, 0.9964, 0.91], ["O", 0.3365, 0.6672, 0.9591], ["N", 0.1842, 0.2061, 0.8456], ["Hf", 0.2918, 0.1012, 0.8722], ["Al", 0.0123, 0.1403, 0.6732], ["N", 0.178, 0.509, 0.908], ["Al", 0.7619, 0.3374, 0.7708], ["Al", 0.6709, 0.4067, 0.7286], ["O", 0.9481, 0.7827, 0.771], ["O", 0.0466, 0.2198, 0.9056], ["Hf", 0.1526, 0.9462, 0.7968], ["O", 0.1686, 0.8195, 0.9615], ["N", 0.686, 0.0356, 0.7924], ["N", 0.9737, 0.2231, 0.8034], ["Al", 0.7768, 0.1825, 0.712], ["Al", 0.3497, 0.8873, 0.7286], ["O", 0.8692, 0.1789, 0.9611], ["Hf", 0.796, 0.4808, 0.9307], ["N", 0.7078, 0.2989, 0.702], ["Al", 0.0115, 0.111, 0.8275], ["Hf", 0.9649, 0.8185, 0.9038], ["Al", 0.7933, 0.7103, 0.8442], ["Hf", 0.6614, 0.1826, 0.8938], ["O", 0.6884, 0.3562, 0.9615], ["Hf", 0.834, 0.4768, 0.6737], ["O", 0.8312, 0.2419, 0.749], ["O", 0.4815, 0.549, 0.9089], ["O", 0.1435, 0.8278, 0.6541], ["Al", 0.0379, 0.0113, 0.7285], ["N", 0.5811, 0.2948, 0.76], ["O", 0.3126, 0.147, 0.9598], ["O", 0.7662, 0.2912, 0.8595], ["Al", 0.7055, 0.8886, 0.7318], ["O", 0.9877, 0.9877, 0.6529], ["Hf", 0.7623, 0.1477, 0.8288], ["O", 0.5255, 0.0242, 0.6558], ["O", 0.1429, 0.2792, 0.651], ["O", 0.3142, 0.8106, 0.9216], ["O", 0.8014, 0.3487, 0.8077], ["O", 0.6529, 0.8145, 0.6508], ["O", 0.5327, 0.821, 0.9074], ["O", 0.4872, 0.5019, 0.656], ["O", 0.2206, 0.9778, 0.8389], ["O", 0.2838, 0.7513, 0.8684], ["Hf", 0.7214, 0.9293, 0.8805], ["Hf", 0.3205, 0.9922, 0.9352], ["Al", 0.8229, 0.0146, 0.9418], ["O", 0.6476, 0.7962, 0.7649], ["Hf", 0.2271, 0.6599, 0.8288], ["O", 0.993, 0.0336, 0.9588], ["Hf", 0.6655, 0.6509, 0.6753], ["O", 0.8323, 0.4987, 0.7503], ["Al", 0.8468, 0.4539, 0.8405], ["O", 0.4669, 0.4919, 0.8403], ["O", 0.9437, 0.8223, 0.8628], ["O", 0.7503, 0.0763, 0.9132], ["O", 0.4644, 0.2702, 0.855], ["N", 0.6618, 0.3434, 0.6496], ["O", 0.0297, 0.6637, 0.9128], ["O", 0.8689, 0.0617, 0.8516], ["O", 0.2763, 0.3585, 0.7875], ["Al", 0.476, 0.8361, 0.9429], ["N", 0.0273, 0.571, 0.8494], ["N", 0.8399, 0.6698, 0.654], ["Hf", 0.1954, 0.3577, 0.8763], ["O", 0.1719, 0.0352, 0.7532], ["N", 0.8215, 0.8786, 0.9158], ["O", 0.1956, 0.4574, 0.838], ["O", 0.7511, 0.6118, 0.9047], ["Al", 0.2398, 0.7109, 0.7704], ["O", 0.013, 0.585, 0.7014], ["Hf", 0.5235, 0.1967, 0.6769], ["N", 0.1961, 0.3535, 0.9564], ["Hf", 0.5634, 0.458, 0.8781], ["O", 0.0108, 0.4956, 0.6509], ["N", 0.9721, 0.847, 0.7072], ["O", 0.4435, 0.3174, 0.709], ["Hf", 0.1856, 0.6071, 0.6796], ["N", 0.4353, 0.0578, 0.8971], ["O", 0.3495, 0.7848, 0.6998], ["Al", 0.3438, 0.5158, 0.9385], ["O", 0.6185, 0.7593, 0.7039], ["O", 0.6536, 0.8604, 0.9598], ["O", 0.8023, 0.6552, 0.9581], ["O", 0.1315, 0.1622, 0.7022], ["O", 0.1746, 0.7691, 0.7415], ["O", 0.7235, 0.7252, 0.8106], ["Hf", 0.5309, 0.8601, 0.6772], ["O", 0.1624, 0.5451, 0.7854], ["Al", 0.5479, 0.6699, 0.8281], ["Hf", 0.3061, 0.3382, 0.6813], ["Hf", 0.9671, 0.6951, 0.7339], ["O", 0.4028, 0.0583, 0.7188], ["O", 0.3564, 0.2033, 0.6551], ["O", 0.3101, 0.2895, 0.899], ["Hf", 0.1686, 0.1695, 0.9342], ["O", 0.7384, 0.5307, 0.8488], ["O", 0.3536, 0.7051, 0.6506], ["O", 0.6429, 0.9952, 0.7129], ["Al", 0.5465, 0.8571, 0.7856], ["O", 0.2493, 0.4797, 0.6924], ["O", 0.3381, 0.1394, 0.7929], ["O", 0.4825, 0.984, 0.9604], ["O", 0.8811, 0.169, 0.6845], ["N", 0.4388, 0.7343, 0.8144], ["O", 0.414, 0.8352, 0.7588], ["Al", 0.8583, 0.1254, 0.772], ["O", 0.2023, 0.7913, 0.7995], ["O", 0.6264, 0.3509, 0.9043], ["N", 0.6051, 0.0089, 0.862], ["O", 0.6555, 0.7323, 0.8616], ["O", 0.4988, 0.556, 0.9619], ["O", 0.9805, 0.9643, 0.8068], ["Al", 0.1424, 0.3875, 0.8003], ["Hf", 0.3567, 0.2989, 0.8186], ["Al", 0.8295, 0.8447, 0.7812], ["O", 0.0224, 0.5175, 0.9597], ["Al", 0.1157, 0.6144, 0.8844], ["O", 0.8593, 0.3564, 0.9132], ["Hf", 0.014, 0.3482, 0.9338], ["Al", 0.4348, 0.8889, 0.8846], ["Hf", 0.3838, 0.1898, 0.7474], ["Al", 0.1633, 0.6749, 0.9413], ["Al", 0.0001, 0.8379, 0.6685]]}, "structure_after_r2scan": {"lattice_angstrom": [[9.567, 5.524, 0.0], [-9.567, 5.524, 0.0], [0.0, 0.0, 45.801]], "sites_fractional": [["Ga", 0.0014, 0.4998, 0.6113], ["Ga", 0.1641, 0.8305, 0.6151], ["Ga", 0.0002, 0.9955, 0.6127], ["Ga", 0.162, 0.3236, 0.6125], ["Ga", 0.3344, 0.668, 0.612], ["Ga", 0.334, 0.1676, 0.6147], ["Ga", 0.4957, 0.495, 0.6142], ["Ga", 0.6641, 0.8274, 0.6116], ["Ga", 0.5004, 0.9997, 0.6144], ["Ga", 0.6638, 0.3351, 0.6108], ["Ga", 0.8337, 0.6628, 0.6134], ["Ga", 0.8304, 0.1656, 0.6061], ["N", 0.1676, 0.6674, 0.5984], ["N", 0.334, 0.9995, 0.6008], ["N", 0.1662, 0.1605, 0.5984], ["N", 0.3288, 0.4955, 0.6], ["N", 0.5016, 0.8359, 0.5985], ["N", 0.4946, 0.3326, 0.5979], ["N", 0.6633, 0.6604, 0.5988], ["N", 0.8324, 0.9979, 0.5991], ["N", 0.6634, 0.1636, 0.5979], ["N", 0.8355, 0.4991, 0.5974], ["N", 0.9987, 0.8309, 0.5984], ["N", 0.9998, 0.3303, 0.5981], ["Ga", 0.167, 0.6679, 0.5562], ["Ga", 0.3329, 1.0, 0.5573], ["Ga", 0.1674, 0.1655, 0.5561], ["Ga", 0.3334, 0.4995, 0.5566], ["Ga", 0.5001, 0.8344, 0.556], ["Ga", 0.4983, 0.3334, 0.556], ["Ga", 0.6662, 0.6646, 0.5563], ["Ga", 0.8336, 0.9983, 0.5554], ["Ga", 0.6644, 0.1659, 0.5551], ["Ga", 0.8339, 0.5008, 0.5556], ["Ga", 0.0001, 0.8325, 0.5563], ["Ga", 0.0016, 0.3346, 0.5551], ["N", 0.0, 0.5, 0.5419], ["N", 0.1667, 0.8333, 0.5419], ["N", 0.0, 0.0, 0.5419], ["N", 0.1667, 0.3333, 0.5419], ["N", 0.3333, 0.6667, 0.5419], ["N", 0.3333, 0.1667, 0.5419], ["N", 0.5, 0.5, 0.5419], ["N", 0.6667, 0.8333, 0.5419], ["N", 0.5, 0.0, 0.5419], ["N", 0.6667, 0.3333, 0.5419], ["N", 0.8333, 0.6667, 0.5419], ["N", 0.8333, 0.1667, 0.5419], ["Ga", 0.0, 0.5, 0.4992], ["Ga", 0.1667, 0.8333, 0.4992], ["Ga", 0.0, 0.0, 0.4992], ["Ga", 0.1667, 0.3333, 0.4992], ["Ga", 0.3333, 0.6667, 0.4992], ["Ga", 0.3333, 0.1667, 0.4992], ["Ga", 0.5, 0.5, 0.4992], ["Ga", 0.6667, 0.8333, 0.4992], ["Ga", 0.5, 0.0, 0.4992], ["Ga", 0.6667, 0.3333, 0.4992], ["Ga", 0.8333, 0.6667, 0.4992], ["Ga", 0.8333, 0.1667, 0.4992], ["N", 0.1667, 0.6667, 0.4852], ["N", 0.3333, 1.0, 0.4852], ["N", 0.1667, 0.1667, 0.4852], ["N", 0.3333, 0.5, 0.4852], ["N", 0.5, 0.8333, 0.4852], ["N", 0.5, 0.3333, 0.4852], ["N", 0.6667, 0.6667, 0.4852], ["N", 0.8333, 1.0, 0.4852], ["N", 0.6667, 0.1667, 0.4852], ["N", 0.8333, 0.5, 0.4852], ["N", 0.0, 0.8333, 0.4852], ["N", 1.0, 0.3333, 0.4852], ["Ga", 0.1667, 0.6667, 0.4425], ["Ga", 0.3333, 1.0, 0.4425], ["Ga", 0.1667, 0.1667, 0.4425], ["Ga", 0.3333, 0.5, 0.4425], ["Ga", 0.5, 0.8333, 0.4425], ["Ga", 0.5, 0.3333, 0.4425], ["Ga", 0.6667, 0.6667, 0.4425], ["Ga", 0.8333, 1.0, 0.4425], ["Ga", 0.6667, 0.1667, 0.4425], ["Ga", 0.8333, 0.5, 0.4425], ["Ga", 0.0, 0.8333, 0.4425], ["Ga", 1.0, 0.3333, 0.4425], ["N", 0.0, 0.5, 0.4285], ["N", 0.1667, 0.8333, 0.4285], ["N", 0.0, 0.0, 0.4285], ["N", 0.1667, 0.3333, 0.4285], ["N", 0.3333, 0.6667, 0.4285], ["N", 0.3333, 0.1667, 0.4285], ["N", 0.5, 0.5, 0.4285], ["N", 0.6667, 0.8333, 0.4285], ["N", 0.5, 0.0, 0.4285], ["N", 0.6667, 0.3333, 0.4285], ["N", 0.8333, 0.6667, 0.4285], ["N", 0.8333, 0.1667, 0.4285], ["Ga", 0.0, 0.5, 0.3858], ["Ga", 0.1667, 0.8333, 0.3858], ["Ga", 0.0, 0.0, 0.3858], ["Ga", 0.1667, 0.3333, 0.3858], ["Ga", 0.3333, 0.6667, 0.3858], ["Ga", 0.3333, 0.1667, 0.3858], ["Ga", 0.5, 0.5, 0.3858], ["Ga", 0.6667, 0.8333, 0.3858], ["Ga", 0.5, 0.0, 0.3858], ["Ga", 0.6667, 0.3333, 0.3858], ["Ga", 0.8333, 0.6667, 0.3858], ["Ga", 0.8333, 0.1667, 0.3858], ["N", 0.1667, 0.6667, 0.3718], ["N", 0.3333, 1.0, 0.3718], ["N", 0.1667, 0.1667, 0.3718], ["N", 0.3333, 0.5, 0.3718], ["N", 0.5, 0.8333, 0.3718], ["N", 0.5, 0.3333, 0.3718], ["N", 0.6667, 0.6667, 0.3718], ["N", 0.8333, 1.0, 0.3718], ["N", 0.6667, 0.1667, 0.3718], ["N", 0.8333, 0.5, 0.3718], ["N", 0.0, 0.8333, 0.3718], ["N", 1.0, 0.3333, 0.3718], ["H", 0.3333, 1.0, 0.3495], ["H", 0.1667, 0.1667, 0.3495], ["H", 0.3333, 0.5, 0.3495], ["H", 0.5, 0.8333, 0.3495], ["H", 0.6667, 0.6667, 0.3495], ["H", 0.6667, 0.1667, 0.3495], ["H", 0.8333, 0.5, 0.3495], ["H", 0.0, 0.8333, 0.3495], ["H", 1.0, 0.3333, 0.3495], ["Ga", 0.0011, 0.5005, 0.0009], ["Ga", 0.1663, 0.8327, 0.0009], ["Ga", 0.0013, 0.0052, 0.9989], ["Ga", 0.1711, 0.3361, 0.998], ["Ga", 0.3322, 0.6646, 0.0027], ["Ga", 0.3337, 0.1688, 0.0004], ["Ga", 0.5013, 0.5076, 0.9977], ["Ga", 0.6644, 0.8351, 0.0014], ["Ga", 0.5015, 0.0034, 0.0015], ["Ga", 0.6694, 0.3382, 0.0014], ["Ga", 0.8377, 0.6694, 0.9964], ["Ga", 0.8379, 0.1709, 0.0011], ["N", 0.1672, 0.6672, 0.015], ["N", 0.3336, 0.0021, 0.0143], ["N", 0.1671, 0.1686, 0.0138], ["N", 0.3355, 0.5006, 0.0145], ["N", 0.4983, 0.8341, 0.015], ["N", 0.4995, 0.3388, 0.0129], ["N", 0.6708, 0.6696, 0.0125], ["N", 0.8333, 0.0001, 0.0142], ["N", 0.669, 0.1692, 0.0142], ["N", 0.8379, 0.5067, 0.0143], ["N", 0.0001, 0.837, 0.0126], ["N", 0.0051, 0.3365, 0.0144], ["Ga", 0.1664, 0.6665, 0.0572], ["Ga", 0.3331, 0.0003, 0.0568], ["Ga", 0.1663, 0.1671, 0.0562], ["Ga", 0.3335, 0.499, 0.0566], ["Ga", 0.4998, 0.8334, 0.0573], ["Ga", 0.4994, 0.3346, 0.056], ["Ga", 0.6676, 0.6663, 0.0557], ["Ga", 0.8339, 1.0, 0.0567], ["Ga", 0.6673, 0.1671, 0.0568], ["Ga", 0.8346, 0.502, 0.0565], ["Ga", 0.999, 0.8335, 0.0557], ["Ga", 0.0016, 0.3342, 0.0566], ["N", 0.0, 0.5, 0.0707], ["N", 0.1667, 0.8333, 0.0707], ["N", 0.0, 0.0, 0.0707], ["N", 0.1667, 0.3333, 0.0707], ["N", 0.3333, 0.6667, 0.0707], ["N", 0.3333, 0.1667, 0.0707], ["N", 0.5, 0.5, 0.0707], ["N", 0.6667, 0.8333, 0.0707], ["N", 0.5, 0.0, 0.0707], ["N", 0.6667, 0.3333, 0.0707], ["N", 0.8333, 0.6667, 0.0707], ["N", 0.8333, 0.1667, 0.0707], ["Ga", 0.0, 0.5, 0.1134], ["Ga", 0.1667, 0.8333, 0.1134], ["Ga", 0.0, 0.0, 0.1134], ["Ga", 0.1667, 0.3333, 0.1134], ["Ga", 0.3333, 0.6667, 0.1134], ["Ga", 0.3333, 0.1667, 0.1134], ["Ga", 0.5, 0.5, 0.1134], ["Ga", 0.6667, 0.8333, 0.1134], ["Ga", 0.5, 0.0, 0.1134], ["Ga", 0.6667, 0.3333, 0.1134], ["Ga", 0.8333, 0.6667, 0.1134], ["Ga", 0.8333, 0.1667, 0.1134], ["N", 0.1667, 0.6667, 0.1274], ["N", 0.3333, 1.0, 0.1274], ["N", 0.1667, 0.1667, 0.1274], ["N", 0.3333, 0.5, 0.1274], ["N", 0.5, 0.8333, 0.1274], ["N", 0.5, 0.3333, 0.1274], ["N", 0.6667, 0.6667, 0.1274], ["N", 0.8333, 1.0, 0.1274], ["N", 0.6667, 0.1667, 0.1274], ["N", 0.8333, 0.5, 0.1274], ["N", 0.0, 0.8333, 0.1274], ["N", 1.0, 0.3333, 0.1274], ["Ga", 0.1667, 0.6667, 0.1701], ["Ga", 0.3333, 1.0, 0.1701], ["Ga", 0.1667, 0.1667, 0.1701], ["Ga", 0.3333, 0.5, 0.1701], ["Ga", 0.5, 0.8333, 0.1701], ["Ga", 0.5, 0.3333, 0.1701], ["Ga", 0.6667, 0.6667, 0.1701], ["Ga", 0.8333, 1.0, 0.1701], ["Ga", 0.6667, 0.1667, 0.1701], ["Ga", 0.8333, 0.5, 0.1701], ["Ga", 0.0, 0.8333, 0.1701], ["Ga", 1.0, 0.3333, 0.1701], ["N", 0.0, 0.5, 0.1841], ["N", 0.1667, 0.8333, 0.1841], ["N", 0.0, 0.0, 0.1841], ["N", 0.1667, 0.3333, 0.1841], ["N", 0.3333, 0.6667, 0.1841], ["N", 0.3333, 0.1667, 0.1841], ["N", 0.5, 0.5, 0.1841], ["N", 0.6667, 0.8333, 0.1841], ["N", 0.5, 0.0, 0.1841], ["N", 0.6667, 0.3333, 0.1841], ["N", 0.8333, 0.6667, 0.1841], ["N", 0.8333, 0.1667, 0.1841], ["Ga", 0.0, 0.5, 0.2268], ["Ga", 0.1667, 0.8333, 0.2268], ["Ga", 0.0, 0.0, 0.2268], ["Ga", 0.1667, 0.3333, 0.2268], ["Ga", 0.3333, 0.6667, 0.2268], ["Ga", 0.3333, 0.1667, 0.2268], ["Ga", 0.5, 0.5, 0.2268], ["Ga", 0.6667, 0.8333, 0.2268], ["Ga", 0.5, 0.0, 0.2268], ["Ga", 0.6667, 0.3333, 0.2268], ["Ga", 0.8333, 0.6667, 0.2268], ["Ga", 0.8333, 0.1667, 0.2268], ["N", 0.1667, 0.6667, 0.2408], ["N", 0.3333, 1.0, 0.2408], ["N", 0.1667, 0.1667, 0.2408], ["N", 0.3333, 0.5, 0.2408], ["N", 0.5, 0.8333, 0.2408], ["N", 0.5, 0.3333, 0.2408], ["N", 0.6667, 0.6667, 0.2408], ["N", 0.8333, 1.0, 0.2408], ["N", 0.6667, 0.1667, 0.2408], ["N", 0.8333, 0.5, 0.2408], ["N", 0.0, 0.8333, 0.2408], ["N", 1.0, 0.3333, 0.2408], ["H", 0.3333, 1.0, 0.2631], ["H", 0.1667, 0.1667, 0.2631], ["H", 0.3333, 0.5, 0.2631], ["H", 0.5, 0.8333, 0.2631], ["H", 0.6667, 0.6667, 0.2631], ["H", 0.6667, 0.1667, 0.2631], ["H", 0.8333, 0.5, 0.2631], ["H", 0.0, 0.8333, 0.2631], ["H", 1.0, 0.3333, 0.2631], ["Hf", 0.6211, 0.6826, 0.9245], ["N", 0.8802, 0.9915, 0.7484], ["O", 0.7156, 0.5364, 0.7046], ["N", 0.1567, 0.9874, 0.9111], ["O", 0.3325, 0.6631, 0.9609], ["N", 0.1948, 0.2019, 0.8463], ["Hf", 0.2857, 0.0793, 0.8719], ["Al", 0.007, 0.1318, 0.6738], ["N", 0.1712, 0.5148, 0.9121], ["Al", 0.7582, 0.327, 0.7716], ["Al", 0.6657, 0.3954, 0.7297], ["O", 0.9416, 0.7685, 0.7728], ["O", 0.0746, 0.2348, 0.9036], ["Hf", 0.1449, 0.929, 0.797], ["O", 0.1668, 0.8099, 0.9611], ["N", 0.6876, 0.0204, 0.7933], ["N", 0.9768, 0.2147, 0.8036], ["Al", 0.7714, 0.17, 0.7132], ["Al", 0.3513, 0.8764, 0.7303], ["O", 0.8674, 0.1697, 0.9619], ["Hf", 0.7898, 0.4747, 0.9316], ["N", 0.7024, 0.2878, 0.703], ["Al", 0.0198, 0.1075, 0.8283], ["Hf", 0.9614, 0.8107, 0.913], ["Al", 0.7852, 0.6895, 0.8508], ["Hf", 0.6602, 0.169, 0.8943], ["O", 0.6847, 0.3561, 0.9629], ["Hf", 0.8289, 0.4652, 0.6749], ["O", 0.8251, 0.2298, 0.75], ["O", 0.4233, 0.5195, 0.9042], ["O", 0.1404, 0.8228, 0.6544], ["Al", 0.0315, 0.9991, 0.7292], ["N", 0.5764, 0.285, 0.7613], ["O", 0.3142, 0.1427, 0.9599], ["O", 0.7659, 0.277, 0.8602], ["Al", 0.7017, 0.8752, 0.734], ["O", 0.9839, 0.9798, 0.6534], ["Hf", 0.7657, 0.1392, 0.8287], ["O", 0.5209, 0.0133, 0.6565], ["O", 0.138, 0.2714, 0.6514], ["O", 0.3163, 0.8039, 0.9225], ["O", 0.7966, 0.3369, 0.8084], ["O", 0.6468, 0.8048, 0.6514], ["O", 0.5321, 0.8073, 0.9099], ["O", 0.4852, 0.4941, 0.6563], ["O", 0.202, 0.955, 0.8391], ["O", 0.2791, 0.7371, 0.8694], ["Hf", 0.7357, 0.9299, 0.8803], ["Hf", 0.3195, 0.9842, 0.9355], ["Al", 0.8173, 0.0021, 0.9433], ["O", 0.6489, 0.7792, 0.7672], ["Hf", 0.2191, 0.6473, 0.8298], ["O", 0.9947, 0.0263, 0.9579], ["Hf", 0.6622, 0.6418, 0.6763], ["O", 0.8276, 0.4884, 0.7508], ["Al", 0.8406, 0.44, 0.8417], ["O", 0.4509, 0.4721, 0.8449], ["O", 0.9292, 0.7969, 0.8713], ["O", 0.7645, 0.0754, 0.9131], ["O", 0.4663, 0.2443, 0.8531], ["N", 0.6602, 0.3297, 0.6503], ["O", 0.0213, 0.6523, 0.9137], ["O", 0.8775, 0.0584, 0.8522], ["O", 0.2823, 0.3484, 0.788], ["Al", 0.4718, 0.8316, 0.9449], ["N", 0.0217, 0.559, 0.85], ["N", 0.8366, 0.6614, 0.6546], ["Hf", 0.2365, 0.377, 0.8758], ["O", 0.1663, 0.0217, 0.7532], ["N", 0.8088, 0.8651, 0.9177], ["O", 0.1949, 0.4483, 0.8388], ["O", 0.7065, 0.5775, 0.9073], ["Al", 0.2405, 0.6983, 0.7713], ["O", 0.0095, 0.5747, 0.7024], ["Hf", 0.519, 0.1859, 0.6781], ["N", 0.1909, 0.3436, 0.9568], ["Hf", 0.5432, 0.4148, 0.8808], ["O", 0.0088, 0.4903, 0.6513], ["N", 0.9658, 0.8328, 0.7081], ["O", 0.4364, 0.3022, 0.7092], ["Hf", 0.1819, 0.5959, 0.6811], ["N", 0.4309, 0.0405, 0.897], ["O", 0.3456, 0.7725, 0.7011], ["Al", 0.3203, 0.5102, 0.9382], ["O", 0.6146, 0.7485, 0.7053], ["O", 0.6465, 0.8583, 0.9608], ["O", 0.8399, 0.6652, 0.9557], ["O", 0.1265, 0.1509, 0.7023], ["O", 0.1748, 0.7595, 0.7429], ["O", 0.7217, 0.7148, 0.8165], ["Hf", 0.5271, 0.8498, 0.6787], ["O", 0.1625, 0.5322, 0.7856], ["Al", 0.5417, 0.6555, 0.8328], ["Hf", 0.301, 0.3257, 0.6823], ["Hf", 0.9671, 0.6859, 0.7356], ["O", 0.4033, 0.0467, 0.7201], ["O", 0.3538, 0.1953, 0.6551], ["O", 0.3282, 0.2668, 0.8983], ["Hf", 0.1756, 0.1674, 0.933], ["O", 0.7269, 0.508, 0.8519], ["O", 0.3471, 0.695, 0.6514], ["O", 0.6373, 0.9825, 0.7141], ["Al", 0.5453, 0.8404, 0.788], ["O", 0.2457, 0.4684, 0.6937], ["O", 0.3324, 0.1198, 0.7932], ["O", 0.4826, 0.983, 0.9613], ["O", 0.8746, 0.1594, 0.6847], ["N", 0.4368, 0.7192, 0.8166], ["O", 0.415, 0.8214, 0.7602], ["Al", 0.859, 0.1156, 0.7725], ["O", 0.1998, 0.7773, 0.8], ["O", 0.6161, 0.3232, 0.9067], ["N", 0.6067, 0.9944, 0.8636], ["O", 0.646, 0.7178, 0.8672], ["O", 0.4953, 0.5535, 0.9581], ["O", 0.978, 0.9545, 0.8081], ["Al", 0.1474, 0.3777, 0.8007], ["Hf", 0.3624, 0.2844, 0.8186], ["Al", 0.823, 0.8279, 0.7853], ["O", 0.0183, 0.5044, 0.9603], ["Al", 0.106, 0.6053, 0.8852], ["O", 0.8535, 0.3494, 0.9136], ["Hf", 0.0053, 0.3331, 0.9321], ["Al", 0.4324, 0.874, 0.8854], ["Hf", 0.3793, 0.1776, 0.7486], ["Al", 0.1594, 0.6595, 0.9407], ["Al", 0.996, 0.829, 0.6694]]}, "definitions": "The barrier for holes is the channel's valence edge less the insulator's, and that for electrons is the insulator's conduction edge less the channel's. By our own rule, the glass's valence edge passes over one filled level for every 20 anions, which in oxides usually puts it 0.2 to 0.7 eV under the highest, and with nitrogen can put it further. Its conduction edge passes over up to as many empty levels that are spread over fewer than ten atoms.", "run_times": ["r²SCAN and HSE06 on the channel's crystal (4 atoms): 11 s on 16 vCPUs (Intel Xeon).", "melt, quench and vibrations of the glass with PET-MAD, 6 runs (114 atoms): 3,104 to 4,281 s each on 4 vCPUs (AMD EPYC).", "r²SCAN relaxation of the glass in the DFT code, 6 runs (114 atoms): 205 to 747 s each on 16 vCPUs (Intel Xeon).", "levels of the glass in the DFT code, once with HSE06 and twice with dielectric-dependent PBE0, 6 runs (114 atoms): 409 to 640 s each on 16 vCPUs (AMD EPYC).", "melt and quench of the insulator on the channel with PET-MAD, 10 runs (295 atoms): 1,463 to 2,541 s each on 16 vCPUs (AMD EPYC).", "r²SCAN relaxation of the stack in the DFT code, 10 runs (385 atoms): 346 to 1,913 s each on 16 vCPUs (AMD EPYC, Intel Xeon)."]}